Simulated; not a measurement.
{"formula": "TiNb", "space_group": "P4/nmm", "property": "plasma frequency and Fermi velocity", "method": {"name": "r²SCAN", "program": "The DFT code and BoltzTraP2 26.3.1", "known_error": "In our tests on 28 metals, its plasma frequencies missed the measured ones by 13% in the median and were mostly too high, most of all in the magnets Fe and FeSn, at 1.7 and 2.6 times the measured."}, "notes": ["BoltzTraP2 interpolated the bands from 244 irreducible k-points. The sums over the Fermi surface are at 300 K, without spin–orbit coupling, averaged over magnetic domains. The plasma frequency is Drude's, unscreened. All electrons are taken to have one mean free path λ, which isn't calculated. Correlations that make electrons heavier are left out.", "These are the figures of the magnetic order that is given, and can change much with that order.", "The remaining notes are on the crystal's structure and ground state.", "r²SCAN can give a metal moments that are too large, or that the real one lacks, and can choose the wrong order."], "caution": "The crystal's structure or ground state is in some doubt; see the notes after the results.", "structure": {"origin_choice": 2, "cell": {"a": 3.308, "c": 6.484}, "sites": [["Ti", "2c", 0.25, 0.25, 0.1308], ["Nb", "2c", 0.25, 0.25, 0.6206]], "relaxed_in": "r²SCAN", "starting_structure": "a calculated one from the Open Quantum Materials Database"}, "values": {"plasma_frequency_eV": 5.14, "rms_fermi_velocity_1e5_m_per_s": 3.73, "resistivity_times_mean_free_path_1e-16_ohm_m2": 7.32, "lowest_plasma_frequency_eV": 4.63, "highest_plasma_frequency_eV": 5.38, "resistivity_times_mean_free_path_along_best_axis_1e-16_ohm_m2": 6.75, "resistivity_times_mean_free_path_along_worst_axis_1e-16_ohm_m2": 8.82}, "ground_state": {"method": "r²SCAN", "program": "dft", "energy_above_hull_meV_per_atom": 45, "magnetic_order": "antiferromagnetic"}, "notes_on_the_results": {"notes": ["The plasma frequency is 5.38 eV in the ab plane and 4.63 along c, with a root mean square of 5.14. On their own k-mesh, these sums have 1.29 states per eV and atom at the Fermi level.", "The resistivity times λ is 6.75 × 10⁻¹⁶ Ω m² in the ab plane and 8.82 along c, with a harmonic mean of 7.32.", "The remaining notes are on the crystal's structure and ground state.", "Another structure of this formula, one from OQMD in space group P2_1/m, lies 5 meV per atom below the crystal.", "In its magnetic order, a distortion strains the crystal by up to 1.6%, which is averaged out in the structure that is given."]}, "run_times": {"this_property": ["r²SCAN single point with band energies, 3 runs (8 atoms, 1,400 k-points, spin-polarised): from 10 s (bands at 96 k-points) to 18 s (bands at 320 k-points) on 16 vCPUs (AMD EPYC), summing to 41 s.", "BoltzTraP2, band interpolation and Boltzmann transport, 2 runs (8 atoms): 7 s (22 bands, 96 irreducible k-points) and 10 s (24 bands, 244 irreducible k-points) on 4 vCPUs (AMD EPYC).", "Together these used 12 vCPU-minutes."]}}